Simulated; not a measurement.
{"formula": "NdNi4Cd", "space_group": "F-43m", "property": "surface energy and work function", "of": {"face": "(3 1 1)", "terminations": ["half a plane of Ni, with Nd at 0.80 Å beneath it as cut", "half a plane of Ni, with Cd at 0.79 Å beneath it as cut"]}, "method": {"name": "r²SCAN on a slab", "program": "our DFT code", "known_error": "In our r²SCAN tests on four faces of Fe and Ni, work functions were 0.25 to 1.0 eV too low, and Fe's mean surface energy matched measurement; other magnets' are untested."}, "notes": ["The slab was started in the crystal's magnetic order, and no other was tried at the face.", "The surface stress is rough: in our test on one face of a metal, it went from 0.8 to 1.9 N/m with the mesh and the thickness.", "The cut leaves half of one plane on each side, and a face that ends in a whole plane can have very different values.", "The cut breaks 18.1 Nd–Ni (2.93 Å), 18.1 Ni–Cd (2.92 Å), 16.9 Ni–Ni (2.46 to 2.53 Å) and 7.3 Nd–Cd (3.06 Å) bonds per nm², for the two new faces together.", "The slab's two sides differ, so its energy and stress are their means, and any pair of numbers is in the order of the terminations.", "The slab is bare and stoichiometric. A learned potential (PET-OMat) chose its cut and starting positions, from which r²SCAN relaxed it, with its middle held. A reconstruction may have been missed, and no other thickness was tried.", "The remaining notes are on the crystal's structure and ground state.", "Nd is calculated as trivalent, with its 4f electrons held in the core, so their moment and levels are left out. Its PAW file is pslibrary's, regenerated with an added f projector that was set by agreement with VASP."], "caution": "The crystal's structure or ground state is in some doubt; see the notes after the results.", "structure": {"cell": {"a": 7.064}, "sites": [["Nd", "4a", 0, 0, 0], ["Ni", "16e", 0.6233, 0.6233, 0.6233], ["Cd", "4c", 0.25, 0.25, 0.25]], "relaxed_in": "r²SCAN", "starting_structure": "a calculated one from the Materials Project", "slab": {"atoms": 60, "thickness_A": 10.6, "surface_cell": {"a": 8.65, "b": 9.99, "gamma": 73.2}}}, "values": {"mean_surface_energy_J_per_m2": 1.66, "work_function_eV": [3.43, 4.05], "mean_tensile_surface_stress_averaged_over_directions_N_per_m": 2.0, "outer_atoms_move_out_from_slab_middle_A": [{"Ni": -0.27}, {"Ni": -0.27}]}, "ground_state": {"method": "r²SCAN", "program": "our DFT code", "energy_above_hull_meV_per_atom": 2, "magnetic_order_without_4f_moments": "ferromagnetic"}, "notes_on_the_results": {"notes": ["Another cut of this face gives 1.63 J/m², as the mean of its two sides.", "The remaining notes are on the crystal's structure and ground state.", "DFT often gives a metal weak moments, outside its 4f shells, that the real one lacks, so this one's may not be real. In the real crystal, ordered 4f spins can induce such weak moments, and set their order."]}, "run_times": {"this_property": ["The learned potential PET-OMat, first guess at the structure, which DFT may not use (6 atoms): 7 s on 4 vCPUs (Intel Xeon).", "The learned potential PET-OMat, screening and relaxations of candidate slabs, 3 runs (at most 96 atoms): from 32 s (1 face) to 1.9 min (7 faces) on 16 vCPUs, summing to 3.1 min.", "Our DFT code, r²SCAN relaxation in a fixed cell, 7 runs (spin-polarised, cell with vacuum, 4 steps): from 45 s (18 atoms, 64 k-points) to 10 min (60 atoms, 20 k-points) on 16 vCPUs, summing to 25 min.", "Our DFT code, r²SCAN single point, 11 runs (spin-polarised): from 28 s (18 atoms, 121 k-points, cell with vacuum) to 13 min (60 atoms, 42 k-points, cell with vacuum) on 16 vCPUs, summing to 55 min.", "Our DFT code, r²SCAN single point, 2 runs (6 atoms, spin-polarised): 3.5 min (2,299 k-points) and 4.0 min (1,936 k-points) on 4 vCPUs (Intel Xeon).", "Together these used 23 vCPU-hours.", "These runs were for 7 cuts of its faces together."]}}